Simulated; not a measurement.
{"formula": "C3H5N3S", "space_group": "P2_1/c", "property": "band gap under pressure", "method": {"name": "r²SCAN+rVV10, from cells of slightly less and more volume with the shape and atoms relaxed, at 0 K", "program": "dft", "known_error": "In our tests of r²SCAN on nine mostly stiff crystals without moments, the gap's dE/d ln V was on average 1.0 eV from the measured one and its dE/dP 7 meV per GPa, though a soft crystal's error per GPa can be many times that."}, "notes": ["Its molecules, chains or layers are only weakly bound to one another, so the modulus, and any slope per GPa, is rough.", "The remaining notes are on the crystal's structure and ground state.", "In a crystal of molecules, the gap in r²SCAN+rVV10 was typically 35 to 45% narrower than by G₀W₀ in our tests."], "structure": {"cell": {"a": 8.332, "b": 6.663, "c": 10.734, "beta": 119.3}, "sites": [["C", "4e", 0.1374, 0.2112, 0.334], ["C", "4e", 0.2268, 0.0182, 0.4004], ["C", "4e", 0.3446, 0.7109, 0.5348], ["H", "4e", -0.0124, 0.1965, 0.279], ["H", "4e", 0.1799, 0.2549, 0.2565], ["H", "4e", 0.1759, 0.1703, 0.9138], ["H", "4e", 0.3708, 0.5555, 0.7081], ["H", "4e", 0.4782, 0.0514, 0.1138], ["N", "4e", 0.3137, 0.5947, 0.8548], ["N", "4e", 0.38, 0.7303, 0.4282], ["N", "4e", 0.394, 0.5539, 0.6227], ["S", "4e", 0.2205, 0.5854, 0.0474]], "relaxed_in": "r²SCAN+rVV10", "starting_structure": "a measured one from the Crystallography Open Database"}, "values": {"gap_slope_with_pressure_meV_per_GPa": -188, "gap_slope_with_log_volume_eV": 2.1, "least_direct_gap_slope_with_log_volume_eV": 2.06, "hydrostatic_bulk_modulus_GPa": 11.2}, "ground_state": {"method": "r²SCAN+rVV10", "program": "dft", "energy_above_hull_meV_per_atom": 193, "band_gap_eV": 3.54, "magnetic_order": "none"}, "notes_on_the_results": {"notes": ["With 2% less and more volume (steps of 0.02 in ln V), and the shape and atoms relaxed, the pressure changes by +0.24 and −0.21 GPa, which is a bulk modulus of 11.2 GPa. Each 1% of volume changes a by 0.19%, b by 0.53% and c by 0.27%, and the angles too.", "The r²SCAN+rVV10 gap changes by −42 meV when squeezed and by +42 meV when stretched, so dE/d ln V is 2.10 eV and dE/dP is −187.6 meV per GPa.", "The least direct gap changes by −41 meV when squeezed and by +42 meV when stretched, so its dE/d ln V is 2.06 eV and its dE/dP is −184.6 meV per GPa."]}, "run_times": {"this_property": ["r²SCAN+rVV10 relaxation in a fixed cell, 9 runs (48 atoms, 80 k-points): from 21 s (5 steps) to 63 s (8 steps) on 16 vCPUs, summing to 5.8 min.", "r²SCAN+rVV10 single point with band energies, 3 runs (48 atoms, 24 k-points, bands at 44 k-points): 11 to 23 s each on 16 vCPUs, summing to 45 s.", "Together these used 1.8 vCPU-hours."]}}